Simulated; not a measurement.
{"formula": "Ti3Fe4Si4", "space_group": "Immm", "property": "Bader charges", "method": {"name": "r²SCAN, with Bader's analysis of the density", "program": "our DFT code", "known_error": "In our tests on over 100 crystals, our DFT code's and VASP's mean charges of an element differed by 0.01 e in the median, and by about 0.3 e at most, in perchlorates, where our DFT code's match a calculation with all the electrons."}, "notes": ["Sites are numbered by element in the order of the structure's list, and are given only where an element's atoms differ by 0.05 e or more.", "A Bader charge is not an oxidation state: in a salt it's usually smaller, and in an alloy it also counts how the atoms share the space.", "Our own script averages the atoms' charges, and gives any maximum of the density on a bond between two like atoms of a non-metal or metalloid to those atoms.", "Electrons between the atoms, as in an electride, count as an atom's unless the density has a maximum there.", "The remaining notes are on the crystal's structure and ground state.", "r²SCAN puts the magnetic metals Cr, Fe and Co too low in energy beside many of their compounds, so one that has been made can seem unstable, most of all where that element is among its competing phases.", "r²SCAN can give a metal moments that are too large, or that the real one lacks, and can choose the wrong order."], "caution": "The crystal's structure or ground state is in some doubt; see the notes after the results.", "values": {"mean_charges_e": {"Ti": 1.4, "Fe": -0.26, "Si": -0.79}, "charges_of_unlike_sites_e": {"Ti1": 1.44, "Ti2": 1.38, "Si1": -1.03, "Si2": -0.55}, "mean_basin_volumes_Å3": {"Ti": 10.1, "Fe": 12.8, "Si": 16.2}}, "structure": {"cell": {"a": 3.475, "b": 6.714, "c": 12.56}, "sites": [["Ti", "2a", 0, 0, 0], ["Ti", "4j", 0.5, 0, 0.3794], ["Fe", "8l", 0, 0.296, 0.326], ["Si", "4h", 0, 0.1882, 0.5], ["Si", "4i", 0, 0, 0.2213]], "relaxed_in": "r²SCAN", "starting_structure": "a guess, made by putting other elements into a known structure and scaling its cell"}, "ground_state": {"method": "r²SCAN", "program": "our DFT code", "energy_above_hull_meV_per_atom": 77, "magnetic_order": "antiferromagnetic"}, "notes_on_the_results": {"notes": ["The remaining notes are on the crystal's structure and ground state.", "Against the structure on which the magnetic orders were first compared, the lowest one's relaxation strains the crystal by up to 3.1%."]}, "run_times": {"this_property": ["Our DFT code, r²SCAN single point with Bader charges (11 atoms, 648 k-points, spin-polarised): 46 s on 16 vCPUs (AMD EPYC)."]}}